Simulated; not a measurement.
{"formula": "CuSCN", "space_group": "P6_3mc", "property": "Seebeck coefficient against doping and temperature", "of": {"carriers": "electrons"}, "method": {"name": "Boltzmann equation at a constant relaxation time, on HSE06's bands with spin–orbit coupling, as our own script fitted them to its levels and r²SCAN's", "program": "The DFT code and BoltzTraP2 26.3.1", "known_error": "In our only tests with gaps over 1 eV in r²SCAN, on three oxides and TiCoSb, whose gaps reach 2.2 eV, it fell short of all 14 measured coefficients, typically by a third. Our checks add no k-points between the lines that a note describes, so a value can occasionally be off by several times what they show, above all where many bands cross near an edge, as in a supercell."}, "notes": ["Each mass is that of one parabolic band with as many electrons and the same conductivity or Seebeck coefficient.", "The values without an axis are for grains of all orientations side by side.", "While one sign of carrier conducts, the coefficient depends on how the relaxation time changes with energy, and not on its length. The second set of values has scattering in proportion to the density of states, which in doped crystals missed measurements by more, nearly always falling short, and sometimes had the wrong sign.", "Doping only moves the Fermi level in the static crystal's bands, which is crude at 10²¹ per cm³. Phonon drag and polarons are left out, and whether the crystal can be so doped or so heated isn't calculated.", "The remaining notes are on the crystal's structure and ground state.", "r²SCAN puts Cu's and Ag's filled d levels too high, so such a compound's gap is typically 0.6 to 1.1 eV too narrow, and can close."], "caution": "Some of these results are doubtful; see the notes after them.", "values": {"net_doping_per_cm3": [1e+18, 1e+19, 1e+20, 1e+21], "seebeck_coefficient_microvolt_per_K": {"300 K": [-621, -424, -239, -86], "600 K": [-718, -519, -323, -136], "900 K": [-759, -561, -363, -169]}, "seebeck_coefficient_with_scattering_by_density_of_states_microvolt_per_K": {"300 K": [-534, -338, -159, -77], "600 K": [-664, -466, -276, -124], "900 K": [-728, -530, -335, -157]}, "seebeck_coefficient_by_axis_microvolt_per_K": {"a": {"300 K": [-615, -418, -234, -85], "600 K": [-716, -518, -322, -138], "900 K": [-762, -563, -366, -174]}, "c": {"300 K": [-623, -426, -241, -86], "600 K": [-718, -520, -324, -136], "900 K": [-758, -560, -362, -167]}}, "conductivity_over_relaxation_time_1e18_per_ohm_m_s": {"300 K": [0.034, 0.34, 3.3, 31], "600 K": [0.031, 0.31, 3.1, 30], "900 K": [0.03, 0.3, 3.0, 29]}, "conductivity_over_relaxation_time_by_axis_1e18_per_ohm_m_s": {"a": {"300 K": [0.011, 0.11, 1.1, 9.6], "600 K": [0.01, 0.1, 0.99, 9.4], "900 K": [0.0096, 0.096, 0.95, 9.2]}, "c": {"300 K": [0.08, 0.8, 7.8, 72], "600 K": [0.074, 0.74, 7.3, 70], "900 K": [0.07, 0.7, 7.0, 68]}}, "fermi_level_above_the_conduction_band_bottom_eV": {"300 K": [-0.11, -0.05, 0.01, 0.12], "600 K": [-0.29, -0.17, -0.05, 0.11], "900 K": [-0.49, -0.31, -0.13, 0.08]}, "conductivity_mass_in_electron_masses": {"300 K": [0.83, 0.83, 0.84, 0.92], "600 K": [0.9, 0.9, 0.91, 0.95], "900 K": [0.94, 0.94, 0.95, 0.98]}, "seebeck_mass_in_electron_masses": {"300 K": [2.7, 2.7, 2.9, 3.0], "600 K": [2.8, 2.8, 2.8, 2.7], "900 K": [2.6, 2.6, 2.6, 2.4]}, "highest_power_factor_over_relaxation_time_1e10_W_per_m_K2_s": {"300 K": 27, "600 K": 57, "900 K": 82}, "doping_at_that_power_factor_per_cm3": {"300 K": 5e+20, "600 K": 7e+20, "900 K": 1e+21}, "seebeck_coefficient_at_that_power_factor_microvolt_per_K": {"300 K": -136, "600 K": -163, "900 K": -169}, "gap_of_these_bands_eV": 3.18}, "structure": {"cell": {"a": 3.789, "c": 10.915}, "sites": [["Cu", "2b", "1/3", "2/3", 0], ["C", "2b", "1/3", "2/3", 0.2793], ["N", "2b", "1/3", "2/3", 0.1726], ["S", "2b", "1/3", "2/3", 0.4315]], "relaxed_in": "r²SCAN", "starting_structure": "a calculated one from the Materials Project"}, "ground_state": {"method": "r²SCAN", "program": "dft", "energy_above_hull_meV_per_atom": 286, "magnetic_order": "none"}, "notes_on_the_results": {"notes": ["The bands are r²SCAN's, corrected by a fit to HSE06's own levels at 48 k-points. Near the edges the fit misses a point that is left out of it by about 1 meV, on average.", "The bands have a gap of 3.18 eV, against a gap of 2.15 eV in r²SCAN with spin–orbit coupling.", "Within 0.3 eV of their bottom, the conduction bands have minima at K (2 valleys). Valleys with a barrier of under 15 meV between them count as one. Where two bands cross, the interpolation can make the crossing look like a valley.", "The sums count the calculated bands' states within 1.2 eV of the band edges, with BoltzTraP2's limit on the Fermi function's argument (fd._FD_XMAX) set to 60. For the second set, our script finds the mean squared velocity at each energy in bins of 0.005 meV, on up to eight randomly shifted k-meshes.", "BoltzTraP2 interpolated the bands from 432 k-points that symmetry leaves distinct, and misses further points near the edges by about 1 meV. The crystal's lattice planes lie up to 10.9 Å apart, so each k-point near a band edge was put on a line of 16 across the zone, at right angles to those planes. As a check, the sums were repeated with lines of half as many, and with a Fourier series that is smoother from one line to the next, each time with other random shifts. That changes the given tables of Seebeck coefficients and conductivities by 2% or less, with a coefficient's size taken as at least 86 μV/K and at most 500.", "The highest power factor is sought among the dopings of 10¹⁷ to 10²¹ per cm³ that give the coefficient the carriers' own sign, and leave the Fermi level within 0.5 eV of the gap. At 900 K it is still rising at one of those limits."]}, "run_times": {"this_property": ["r²SCAN+SOC single point with band energies, 2 runs (8 atoms, 108 k-points): 10 s (bands at 42 k-points) and 23 s (bands at 118 k-points) on 16 vCPUs (AMD EPYC).", "r²SCAN+SOC single point with band energies, 3 runs (8 atoms, 108 k-points): from 12 s (bands at 5 k-points) to 18 s (bands at 21 k-points) on 4 vCPUs (AMD EPYC), summing to 44 s.", "Gaussian-process model of a hybrid's correction to the bands, 3 runs: 1 to 2 s each on 4 vCPUs (AMD EPYC), summing to 4 s.", "HSE06+SOC single point with band energies, 2 runs (8 atoms, 50 k-points, light settings): 89 s (bands at 17 k-points) and 1.9 min (bands at 21 k-points) on 16 vCPUs (AMD EPYC).", "r²SCAN+SOC single point with band energies, 2 runs (8 atoms, 108 k-points, bands at 146 k-points): 50 to 58 s each on 16 vCPUs (Intel Xeon).", "BoltzTraP2, band interpolation and Boltzmann transport, 3 runs (8 atoms, 16 bands): from 44 s (300 irreducible k-points) to 47 s (432 irreducible k-points) on 4 vCPUs (Intel Xeon), summing to 2.3 min.", "BoltzTraP2, band interpolation and search for valleys (8 atoms, 16 bands, 146 irreducible k-points): 6 s on 4 vCPUs (Intel Xeon).", "Together these used 1.7 vCPU-hours."]}}